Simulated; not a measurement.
{"formula": "C24H16HgMn2N4S6Sb2", "space_group": "P-1", "property": "orbital make-up of the electronic states", "method": {"name": "r²SCAN+rVV10, with Löwdin's projections of the states", "program": "our DFT code", "known_error": "In our tests on 61 crystals, our DFT code and VASP agreed within 0.05 eV on a centre and 1 point on a share nine times in ten, but another choice of orbitals often changes a share by 10 to 60% of itself, and typically moves a centre by 0.1 eV, or by 0.3 for an early metal's d and 0.7 for a metal's p."}, "notes": ["Our DFT code projects the states on free atoms' orbitals, made orthogonal by Löwdin's method, and our own script averages over energy, so counts and shares are approximate.", "A shell's centre is the mean energy of the middle 80% of its filled states, over all its element's atoms, and its marks are the means around their 10% and 90% points. Its count includes its share of the bonds, so a formally empty shell has one too.", "Energies are from the valence-band top, and states are counted down to −12 eV, or −17 for Hg 5d and Sb 5s. A shell may have gaps between its marks, so its centre is a mean and needn't be a level. Weight in a distant band can pull a mark far out, and the centre too.", "The shares of the highest filled and the lowest empty state are means over any states that are degenerate with them. Those within 0.3 eV can differ, since a flatter band nearby can outweigh that state.", "The rest of the states lies in shells that aren't named, such as most elements' outer s, or in no orbital, as between the atoms. Most metals' empty p shells aren't projected on, so their neighbours' counts and shares take in part of that weight.", "These states are calculated without spin–orbit coupling, which would split Hg 5d and Sb 5p.", "The remaining notes are on the crystal's structure and ground state.", "Without a U, the gap in r²SCAN+rVV10 of a compound with moments on an open d shell can be several times too narrow.", "r²SCAN+rVV10 can choose the wrong magnetic order, or give one to a crystal that really has none."], "caution": "Some of these results are doubtful; see the notes after them.", "structure": {"cell": {"a": 7.669, "b": 8.43, "c": 11.457, "alpha": 106.92, "beta": 93.15, "gamma": 101.51}, "sites": [["N", "2i", 0.2168, 0.5874, 0.7908], ["N", "2i", 0.4292, 0.7514, 0.6628], ["H", "2i", -0.0201, 0.171, 0.4275], ["H", "2i", 0.0956, 0.7055, 0.1437], ["H", "2i", 0.1136, 0.8462, 0.3676], ["H", "2i", 0.1241, 0.5746, 0.9525], ["H", "2i", 0.1594, 0.3294, 0.3098], ["H", "2i", 0.3871, 0.5863, 0.3065], ["H", "2i", 0.382, 0.0445, 0.3442], ["H", "2i", 0.4026, 0.1386, 0.5742], ["Mn", "2i", 0.4307, 0.8238, 0.8702], ["Hg", "1a", 0, 0, 0], ["C", "2i", 0.0112, 0.6463, 0.1992], ["C", "2i", 0.0219, 0.7241, 0.3236], ["C", "2i", 0.0731, 0.2911, 0.4751], ["C", "2i", 0.0855, 0.3566, 0.6055], ["C", "2i", 0.1101, 0.5101, 0.8545], ["C", "2i", 0.1721, 0.3788, 0.4094], ["C", "2i", 0.2047, 0.5138, 0.6682], ["C", "2i", 0.2943, 0.5372, 0.47], ["C", "2i", 0.3135, 0.6034, 0.5995], ["C", "2i", 0.3983, 0.6336, 0.4062], ["C", "2i", 0.4738, 0.1615, 0.3997], ["C", "2i", 0.4863, 0.215, 0.5282], ["Sb", "2i", 0.3827, 0.2472, 0.8773], ["S", "2i", 0.1488, 0.9702, 0.822], ["S", "2i", 0.341, 0.3448, 0.0891], ["S", "2i", 0.3697, 0.8864, 0.0942]], "relaxed_in": "r²SCAN+rVV10", "starting_structure": "a measured one from the Crystallography Open Database"}, "values": {"filled_shells": {"N 2p": {"electrons_per_atom": 3.3, "centre_eV": -5.65, "lower_mark_eV": -9.3, "upper_mark_eV": -2.9}, "H 1s": {"electrons_per_atom": 0.6, "centre_eV": -7.28, "lower_mark_eV": -10.4, "upper_mark_eV": -4.8}, "Mn 3d": {"electrons_per_atom": 5.3, "centre_eV": -2.3, "lower_mark_eV": -4.0, "upper_mark_eV": -0.2}, "Hg 5d": {"electrons_per_atom": 9.9, "centre_eV": -7.03, "lower_mark_eV": -7.7, "upper_mark_eV": -6.2}, "C 2p": {"electrons_per_atom": 2.6, "centre_eV": -6.38, "lower_mark_eV": -10.0, "upper_mark_eV": -2.9}, "Sb 5s": {"electrons_per_atom": 1.8, "centre_eV": -8.82, "lower_mark_eV": -14.0, "upper_mark_eV": -2.3}, "Sb 5p": {"electrons_per_atom": 2.1, "centre_eV": -3.33, "lower_mark_eV": -5.0, "upper_mark_eV": -1.3}, "S 3p": {"electrons_per_atom": 4.8, "centre_eV": -2.58, "lower_mark_eV": -5.1, "upper_mark_eV": -0.8}}, "shares_within_0.3_eV_of_the_valence_band_top_percent": {"S 3p": 45, "Mn 3d": 40, "N 2p": 6, "C 2p": 2, "Sb 5p": 1, "H 1s": 1, "the rest": 5}, "shares_within_0.3_eV_of_the_conduction_band_bottom_percent": {"C 2p": 73, "N 2p": 19, "S 3p": 2, "Mn 3d": 1, "Sb 5p": 1, "the rest": 4}, "shares_of_the_highest_filled_state_percent": {"Mn 3d": 40, "S 3p": 40, "N 2p": 8, "C 2p": 2, "Sb 5s": 1, "Sb 5p": 1, "H 1s": 1, "the rest": 5}, "shares_of_the_lowest_empty_state_percent": {"C 2p": 66, "N 2p": 23, "Sb 5p": 2, "S 3p": 2, "Mn 3d": 1, "the rest": 5}}, "ground_state": {"method": "r²SCAN+rVV10", "program": "our DFT code", "energy_above_hull_meV_per_atom": 160, "magnetic_order": "antiferromagnetic"}, "notes_on_the_results": {"notes": ["What a shell has below the lowest energy that is counted, as in the 2s bands of N, O and F, is left out, so its count can be short. That limit may run through a band here, so the marks and centres of H 1s may depend on it."]}, "run_times": {"this_property": ["Our DFT code, r²SCAN+rVV10 single point with density of states (110 atoms, 36 k-points, 160-point k-mesh for the density of states, spin-polarised): 31 min on 16 vCPUs (AMD EPYC)."]}}